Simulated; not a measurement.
{"material": "amorphous SiO₂/largely crystalline HfO₂ with an oxide layer of 50% P and 50% Tc", "family": "dipole layers between amorphous silica and largely crystalline hafnia", "design": {"dopant": "P", "codopant": "Tc", "share": 50}, "added_cations_1e14_per_cm2": {"P": 3.63, "Tc": 3.63}, "method": "Learned potentials made this structure. NEP89 quenched the two films, and PET-MAD relaxed them, and then, with every mass set to 25 u, melted the middle of the stack at 5000 K, held it at 3200 K for 4.5 ps, cooled it to 1400 K in 9 ps and then to 100 K, and relaxed it. r²SCAN at 500 eV (PAW, Γ point, dipole correction) then relaxed it for up to 12 steps, towards 0.12 eV/Å. Atoms tagged 0 stayed where the potentials put them, and those tagged 2 moved as one body. The undoped stacks' and crystalline oxides' values were calculated beforehand in the DFT code, with the same PAW files. A threshold shift is the vacuum step of a blank, which is the same stack with a layer of HfO₂, less this stack's. In trials with P alone, no chain of bonds joined the silica to the hafnia in 3 of 16 cells. The shift of such a cell is that of two separate faces with the oxide between them, and not of a bonded gate stack. In trials with Tc alone, no chain of bonds joined the silica to the hafnia in 8 of 11 cells. The shift of such a cell is that of two separate faces with the oxide between them, and not of a bonded gate stack.", "check_against_measurements": "This method missed its check: for six elements, differences between mean shifts were 0.32 V off, where 0.25 was allowed and predicting no change gives 0.44. That supports a large change's direction, and not its size. The other quantities are unchecked. No measured shift was compared for P. No measured shift was compared for Tc.", "limits": "There is no silicon channel, gate metal or fixed charge, and the layer was put at the interface by hand. The potentials have no explicit long-range electrostatics. PET-MAD's energies favour large dipoles more than r²SCAN's do, so it probably exaggerates differences between layers. The slab's free faces can set its gap. The melt's height is fixed by an assumed volume for each oxide, which the added thickness mostly repeats.", "note": "This is one small glass. Its step scatters from glass to glass by 0.6 to 1.2 V, depending on the layer, so only the mean of many is a prediction. A state's shares are as the DFT code divides it among the atoms, and another division would give other shares.", "zero_of_the_shifts": "The blank only adds HfO₂ to HfO₂, which should shift nothing, yet its vacuum step lies 0.26 ± 0.05 V from that of the stack with no layer, for an unknown cause. So the zero of these shifts is unsure by about that much, and those from the blank were mostly more negative than the measured ones.", "r2SCAN": {"vacuum_step_hafnia_less_silica_eV": -2.724, "slab_gap_eV": 0.457, "highest_filled_state_shares": {"Si": 0.04, "O": 0.96, "Hf": 0.0, "Tc": 0.0, "P": 0.0}, "lowest_empty_state_shares": {"Si": 0.0, "O": 0.46, "Hf": 0.03, "Tc": 0.51, "P": 0.0}, "threshold_shift_V": 0.702, "largest_force_left_eV_per_angstrom": 1.579, "dopants": {"P": {"effective_coordination_number": 3.85, "oxygen_bond_angstrom": 1.536, "share_of_its_oxygens_on_Si": 0.0, "share_of_its_oxygens_on_Hf": 0.5}, "Tc": {"effective_coordination_number": 4.12, "oxygen_bond_angstrom": 1.745, "share_of_its_oxygens_on_Si": 0.0, "share_of_its_oxygens_on_Hf": 0.56}}, "Si_O_Si_bridges": 48, "oxygens_on_one_Si": 0, "O_O_bonds": 0}, "structure_from_the_learned_potentials": {"cell_angstrom": [10.5, 10.5, 32.0], "elements": "Si O Si O Si O Si Si O O O Si O Si O O O Si O O O O Si O Si O O O O Si O O O O O O Si Si Si Si Si O O O O O Si O O O O O O O O O Si O O O Si Si O O O Si O Si O O Si Si O O Hf Hf O O Hf O Hf O O O O Hf Hf O Hf O Hf O O Hf O O O O O Hf O Hf O O O O Hf O O O O Hf O O Hf O O Hf Hf O O Hf O Hf Hf O Hf O O O Hf O O O Hf O O O O O O Hf Hf O O O O O Tc Tc O O O Tc O O O O O Tc O O O O O O O P O P P O O P O O", "tags": "01010000111111011111110110011001001011101000011110000010000101001101001012122112212112211222111221112121111122121111221112221212122122122212122211111111111111111111111111111111", "positions_angstrom": [[3.743, 9.258, 7.58], [4.94, 4.055, 11.109], [0.996, 9.025, 6.739], [3.568, 1.867, 11.134], [5.669, 6.847, 7.746], [3.729, 0.395, 7.794], [1.188, 6.043, 6.419], [9.689, 3.949, 6.188], [8.496, 9.305, 13.04], [2.128, 8.335, 12.642], [8.546, 4.104, 12.856], [8.72, 1.273, 9.66], [1.195, 7.489, 10.351], [1.553, 4.304, 11.116], [6.398, 7.084, 9.171], [7.875, 6.714, 13.358], [4.124, 2.898, 13.39], [7.447, 5.304, 12.704], [0.185, 4.565, 10.263], [9.014, 0.087, 10.737], [6.053, 4.788, 13.352], [1.606, 3.063, 12.184], [3.985, 4.706, 6.541], [8.864, 1.461, 13.006], [2.879, 2.083, 12.666], [5.349, 4.508, 5.615], [6.988, 3.467, 7.449], [8.653, 2.594, 10.621], [2.767, 0.475, 12.972], [10.188, 5.199, 8.854], [9.614, 4.097, 7.815], [0.318, 10.282, 12.72], [8.946, 6.193, 9.138], [3.477, 3.138, 6.779], [1.834, 5.654, 11.998], [4.702, 2.614, 8.861], [5.377, 3.519, 12.581], [8.712, 7.808, 12.493], [3.976, 3.115, 10.21], [4.295, 1.884, 7.476], [8.175, 2.669, 12.189], [2.595, 9.152, 6.431], [4.532, 5.652, 7.791], [8.241, 4.316, 5.483], [0.747, 9.041, 8.349], [2.648, 4.021, 9.934], [1.239, 7.152, 11.94], [8.161, 7.874, 10.965], [10.238, 7.28, 12.517], [8.18, 1.117, 6.444], [0.695, 7.567, 6.072], [9.844, 1.242, 8.454], [0.072, 10.287, 6.25], [0.232, 5.026, 5.602], [1.814, 10.02, 10.643], [2.716, 5.594, 6.016], [6.854, 4.629, 6.297], [5.634, 1.477, 6.664], [7.288, 1.22, 8.855], [6.573, 2.44, 12.339], [9.772, 1.103, 6.802], [9.29, 0.048, 12.365], [5.046, 8.304, 7.244], [3.22, 8.6, 8.973], [7.282, 5.477, 11.091], [7.686, 6.64, 10.045], [6.85, 6.189, 6.807], [1.736, 8.801, 9.595], [0.929, 5.877, 8.03], [10.278, 2.436, 6.004], [1.81, 9.906, 12.274], [7.044, 1.832, 7.359], [8.364, 7.441, 20.508], [3.038, 3.106, 24.505], [5.153, 1.211, 20.902], [1.789, 6.598, 26.091], [5.892, 4.853, 26.515], [1.873, 7.451, 15.994], [2.559, 10.093, 22.428], [0.642, 4.849, 26.517], [1.789, 3.101, 26.091], [1.331, 9.838, 20.631], [8.287, 3.1, 24.505], [6.42, 10.161, 21.215], [4.201, 3.145, 20.888], [9.701, 8.349, 24.987], [7.039, 3.101, 26.092], [1.568, 8.458, 22.915], [2.932, 3.07, 22.422], [0.645, 8.349, 26.511], [4.451, 8.353, 24.987], [5.566, 10.102, 24.701], [4.187, 4.878, 22.803], [5.706, 4.566, 21.422], [10.115, 3.149, 21.053], [0.644, 1.351, 26.514], [8.286, 6.604, 24.504], [9.254, 10.415, 20.714], [10.097, 0.371, 16.388], [2.374, 8.641, 19.503], [3.085, 4.854, 26.463], [5.29, 8.285, 21.244], [0.315, 6.597, 24.701], [1.97, 1.68, 19.257], [3.914, 6.102, 17.573], [9.331, 8.295, 22.898], [8.238, 9.878, 22.288], [3.869, 9.927, 20.875], [0.317, 3.101, 24.701], [3.036, 10.1, 24.503], [9.058, 1.353, 22.841], [9.702, 4.849, 24.988], [1.651, 4.65, 22.542], [9.521, 4.937, 22.837], [0.233, 1.121, 20.472], [6.041, 2.636, 16.125], [8.336, 1.354, 26.463], [1.788, 10.099, 26.088], [7.909, 6.101, 19.25], [1.624, 1.466, 22.12], [7.858, 4.765, 20.752], [9.702, 1.352, 24.987], [5.894, 1.351, 26.516], [7.038, 6.602, 26.09], [8.352, 3.27, 22.362], [3.086, 8.351, 26.462], [2.425, 6.78, 22.529], [3.086, 1.353, 26.456], [9.218, 6.798, 17.688], [8.333, 4.852, 26.46], [4.451, 4.852, 24.988], [6.79, 8.081, 22.555], [8.337, 8.352, 26.463], [8.286, 10.103, 24.506], [8.173, 6.585, 22.368], [5.565, 3.102, 24.703], [3.036, 6.602, 24.504], [5.894, 8.354, 26.514], [4.181, 1.291, 22.775], [0.313, 10.1, 24.701], [4.634, 8.458, 18.918], [4.454, 1.351, 24.985], [7.04, 10.101, 26.092], [5.565, 6.603, 24.7], [1.842, 4.433, 19.93], [3.071, 1.718, 16.925], [4.129, 8.285, 22.886], [0.733, 5.472, 14.501], [0.572, 4.789, 20.945], [7.184, 2.709, 17.335], [6.629, 2.557, 21.455], [6.979, 1.424, 18.389], [0.961, 7.44, 18.737], [4.992, 7.401, 17.544], [0.761, 2.639, 16.788], [3.386, 5.883, 14.526], [9.912, 1.648, 18.628], [7.009, 4.192, 18.2], [2.708, 4.042, 16.218], [2.021, 5.838, 15.502], [0.594, 6.507, 21.342], [3.22, 7.286, 20.75], [6.632, 6.87, 17.692], [4.778, 8.231, 16.118], [6.898, 4.875, 22.963], [0.871, 5.417, 17.255], [9.994, 5.354, 19.339], [2.149, 2.656, 16.007], [2.694, 10.088, 18.103], [0.077, 6.307, 18.162], [10.079, 1.629, 17.114], [2.008, 2.157, 14.63], [8.853, 2.603, 16.599], [3.026, 1.059, 18.371], [5.824, 6.367, 20.475], [4.432, 1.236, 18.942]]}, "structure_after_r2SCAN": {"cell_angstrom": [10.5, 10.5, 32.0], "elements": "Si O Si O Si O Si Si O O O Si O Si O O O Si O O O O Si O Si O O O O Si O O O O O O Si Si Si Si Si O O O O O Si O O O O O O O O O Si O O O Si Si O O O Si O Si O O Si Si O O Hf Hf O O Hf O Hf O O O O Hf Hf O Hf O Hf O O Hf O O O O O Hf O Hf O O O O Hf O O O O Hf O O Hf O O Hf Hf O O Hf O Hf Hf O Hf O O O Hf O O O Hf O O O O O O Hf Hf O O O O O Tc Tc O O O Tc O O O O O Tc O O O O O O O P O P P O O P O O", "tags": "01010000111111011111110110011001001011101000011110000010000101001101001012122112212112211222111221112121111122121111221112221212122122122212122211111111111111111111111111111111", "positions_angstrom": [[3.743, 9.258, 7.58], [4.944, 4.047, 11.102], [0.996, 9.025, 6.739], [3.56, 1.86, 11.036], [5.669, 6.847, 7.746], [3.729, 0.395, 7.794], [1.188, 6.043, 6.419], [9.689, 3.949, 6.188], [8.463, 9.3, 13.044], [2.098, 8.357, 12.677], [8.512, 4.095, 12.871], [8.717, 1.278, 9.651], [1.21, 7.489, 10.377], [1.552, 4.346, 11.112], [6.398, 7.084, 9.171], [7.846, 6.704, 13.365], [4.079, 2.874, 13.339], [7.419, 5.299, 12.698], [0.183, 4.585, 10.273], [8.993, 0.085, 10.731], [6.02, 4.776, 13.349], [1.598, 3.061, 12.123], [3.985, 4.706, 6.541], [8.841, 1.452, 13.002], [2.88, 2.086, 12.518], [5.349, 4.508, 5.615], [6.988, 3.467, 7.449], [8.646, 2.594, 10.624], [2.694, 0.535, 12.973], [10.188, 5.199, 8.854], [9.614, 4.097, 7.815], [0.277, 10.268, 12.726], [8.946, 6.193, 9.138], [3.477, 3.138, 6.779], [1.795, 5.657, 12.075], [4.702, 2.614, 8.861], [5.36, 3.504, 12.57], [8.683, 7.8, 12.497], [3.975, 3.158, 10.171], [4.295, 1.884, 7.476], [8.159, 2.662, 12.183], [2.595, 9.152, 6.431], [4.532, 5.652, 7.791], [8.241, 4.316, 5.483], [0.747, 9.041, 8.349], [2.668, 4.099, 9.946], [1.218, 7.165, 11.966], [8.149, 7.863, 10.971], [10.212, 7.279, 12.53], [8.18, 1.117, 6.444], [0.695, 7.567, 6.072], [9.844, 1.242, 8.454], [0.072, 10.287, 6.25], [0.232, 5.026, 5.602], [1.796, 10.015, 10.652], [2.716, 5.594, 6.016], [6.854, 4.629, 6.297], [5.634, 1.477, 6.664], [7.288, 1.22, 8.855], [6.556, 2.426, 12.348], [9.772, 1.103, 6.802], [9.254, 0.039, 12.351], [5.046, 8.304, 7.244], [3.22, 8.6, 8.973], [7.275, 5.471, 11.09], [7.684, 6.633, 10.038], [6.85, 6.189, 6.807], [1.737, 8.795, 9.594], [0.929, 5.877, 8.03], [10.278, 2.436, 6.004], [1.77, 9.919, 12.277], [7.044, 1.832, 7.359], [8.669, 7.514, 20.585], [3.139, 3.532, 24.562], [5.316, 1.6, 20.812], [1.89, 7.024, 26.148], [5.994, 5.279, 26.572], [2.602, 7.844, 16.843], [2.712, 10.548, 22.434], [0.744, 5.275, 26.574], [1.891, 3.527, 26.148], [1.517, 10.223, 20.637], [8.389, 3.526, 24.562], [6.574, 10.538, 21.142], [4.431, 3.524, 20.867], [9.802, 8.774, 25.044], [7.141, 3.527, 26.149], [1.688, 8.918, 22.979], [3.088, 3.499, 22.394], [0.746, 8.775, 26.568], [4.553, 8.779, 25.044], [5.668, 10.528, 24.758], [4.297, 5.252, 22.828], [5.829, 4.937, 21.438], [10.159, 3.499, 21.295], [0.746, 1.777, 26.571], [8.388, 7.03, 24.562], [9.402, 10.781, 20.774], [10.672, 0.57, 17.263], [2.464, 8.99, 19.42], [3.187, 5.28, 26.52], [5.366, 8.724, 21.219], [0.416, 7.023, 24.758], [1.984, 1.997, 19.243], [4.652, 6.055, 17.451], [9.412, 8.751, 22.949], [8.33, 10.355, 22.33], [4.043, 10.375, 20.88], [0.419, 3.527, 24.758], [3.137, 10.526, 24.56], [9.175, 1.739, 22.913], [9.803, 5.275, 25.045], [1.698, 5.098, 22.928], [9.637, 5.362, 22.789], [0.385, 1.5, 20.552], [6.034, 2.568, 16.582], [8.438, 1.78, 26.52], [1.89, 10.525, 26.145], [8.117, 6.25, 19.291], [1.716, 1.868, 22.169], [7.768, 4.714, 20.516], [9.804, 1.777, 25.044], [5.995, 1.777, 26.574], [7.139, 7.028, 26.147], [8.365, 3.589, 22.412], [3.188, 8.777, 26.519], [2.562, 7.28, 22.608], [3.187, 1.779, 26.513], [9.497, 6.716, 17.764], [8.435, 5.278, 26.517], [4.553, 5.278, 25.045], [6.885, 8.586, 22.556], [8.438, 8.778, 26.52], [8.387, 10.528, 24.563], [8.19, 7.125, 22.48], [5.667, 3.527, 24.76], [3.138, 7.027, 24.562], [5.996, 8.78, 26.571], [4.231, 1.729, 22.789], [0.414, 10.526, 24.758], [4.651, 8.661, 18.887], [4.555, 1.777, 25.042], [7.141, 10.527, 26.149], [5.667, 7.029, 24.757], [1.984, 4.332, 20.677], [3.007, 2.14, 16.947], [4.257, 8.706, 22.918], [1.052, 6.479, 14.999], [0.599, 5.123, 21.416], [7.302, 2.902, 17.585], [6.655, 2.802, 21.832], [6.977, 2.194, 19.101], [0.925, 7.787, 19.008], [5.293, 7.66, 17.553], [0.652, 3.086, 16.871], [3.689, 6.479, 14.83], [9.878, 2.405, 18.903], [7.388, 4.587, 17.785], [2.634, 4.359, 15.958], [2.429, 6.379, 15.92], [0.768, 6.871, 21.464], [3.326, 7.749, 20.801], [6.976, 7.48, 17.979], [5.201, 8.449, 16.099], [7.105, 5.305, 22.921], [1.414, 5.698, 17.704], [10.322, 5.536, 19.617], [2.013, 2.958, 15.996], [2.835, 10.446, 18.083], [0.348, 6.49, 18.421], [10.217, 1.955, 17.48], [1.764, 2.328, 14.71], [8.79, 2.272, 16.726], [3.067, 1.427, 18.344], [6.017, 6.774, 20.617], [4.461, 1.668, 18.898]]}, "run_times": ["melt and quench of 2 cells with the learned potential PET-MAD, 64 runs (176 atoms): 3,109 to 8,227 s each on 4 vCPUs (AMD EPYC, Intel Xeon).", "r²SCAN relaxation, 126 runs (176 atoms): 161 to 2,006 s each on 16 vCPUs (AMD EPYC, Intel Xeon).", "HSE06 single point, 3 runs (176 atoms): 823 to 1,023 s each on 16 vCPUs (AMD EPYC)."]}